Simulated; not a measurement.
{"reaction": "[Au(C₂H₃N₃)(OH)] + C₂H₂N₃⁻ ⇌ [Au(C₂H₂N₃)₂]⁻ + H₂O", "what": "Binding of C₂H₂N₃⁻, to give Au(I) with 2 × 1,2,4-triazole, at a net charge of −1", "ligand": {"name": "1,2,4-triazole", "as_a_neutral_molecule": "C₂H₃N₃", "SMILES_without_its_movable_protons,_and_with_its_donors_numbered": "c1[n:3]c[n-:1][n:2]1"}, "about": "An equilibrium in water at 25 °C and infinite dilution, of the sort that decides what wet etches, cleans and polishes dissolve and keep in solution. A complex here has one central atom, and is given in its lowest form found, with whatever number of bound waters that has. Ions and ligands are crossed to fill series, so many of these species would really precipitate, polymerise or react further, or form too slowly to be seen, and none of that is considered.", "series": ["Binding of C₂H₂N₃⁻, to give M(I) with 2 × 1,2,4-triazole, at a net charge of −1", "Binding of L, with a charge of −1, to give Au(I) with 2 × L, at a net charge of −1", "Binding of C₂H₂N₃⁻, to give Au(I) with n × 1,2,4-triazole, at a net charge of +1 − n"], "method": {"solvent": "There are two models of the water, both inside a continuum. The fuller one gives each solute 12 explicit outer waters, beyond any that are bound to its centre. The other has no outer waters. The continuum has no hydrogen bonds, and hydrates small or highly charged ions too weakly, so without outer waters a reaction that neutralises charge is often too favourable by many powers of ten.", "structures": "The learned potential OrbMol-v2, with a cheap continuum and corrections from DFT, searched the number of bound waters, the donors, the protons' places, the shape and the conformation. The lowest forms were then relaxed in B3LYP-D4 by PySCF, in C-PCM water with SMD's radii, with def2-SVP on H to F, def2-TZVP on heavier atoms (less the main groups' f functions), and diffuse functions on N, chalcogens and halogens. They were ranked by their free energy in ωB97M-V, the main method, less 8 kJ/mol for each bound water, which is our estimate of its gain from outer waters. The lowest was given outer waters, as were any close second and any likely form with one or two more bound waters, which may last only among outer ones. The lowest of those was then taken, by that method and the potential's vibrations, or by DFT's own where those were in doubt. It's used in every method. The model with no outer waters uses the form from which that cluster was begun, which needn't be its own lowest. Except under its clusters, a species is described below as it is with no outer waters.", "outer_waters": "The learned potential searched about 250 arrangements of the outer waters on that form, and B3LYP-D4 relaxed the whole of the likeliest cluster in which the solute keeps its protons and ligands. Its vibrations are from one-sided differences of DFT's forces, less the potential's estimate of their anharmonic error. A solute X has the chemical potential of X(H₂O)₁₂, less that of (H₂O)₁₂ at a twelfth of the liquid's concentration. One minimum so stands for the liquid's many arrangements. Bound waters may come off as it relaxes, which leaves more than 12 outer ones, and those further ones are subtracted at water's own chemical potential. The solute's conformation isn't searched again among the waters, so it may keep an inner hydrogen bond that they would really open. A free ligand, or an ion with only water's ligands, usually has the mean of two or three independent searches. Any CCSD(T) value with outer waters is ωB97M-V's, plus what CCSD(T) changes in the reaction without them, in which each proton is for this counted as H₃O⁺ less H₂O. There is none if a species has another form among the waters.", "free_energies": "All methods share the terms for nuclear motion: a rigid rotor with B3LYP-D4's unscaled harmonic vibrations, from differences of its forces, with Grimme's free-rotor entropy for modes under about 100 cm⁻¹. Small imaginary wavenumbers, which waters' nearly free turns often give, count as real. The terms include the spin's multiplicity and the symmetry number, which for a complex and its clusters is that of its donors on the nearest ideal polyhedron, halved if it's chiral and its ligand isn't. A linear complex has the whole molecule's, if that is larger. Other forms, conformers and orbital degeneracy aren't counted. Solutes are at 1 mol/L, and water is the pure liquid.", "energies": "Final energies are single points by PySCF, in the def2-TZVPD basis with density fitting, in SMD's continuum of water at 25 °C, with SMD18's radii for Br and I and at least 2 Å for each metal. Elements past Kr have def2's scalar-relativistic core potentials, and there is no other relativity, no spin–orbit coupling and no counterpoise correction. The second continuum is C-PCM, with 1.2 times the van der Waals radii (1.32 Å for H, and at least 2.4 Å for metals) and no surface tensions. The values in a vacuum are on the same structures. There most ions with two or more negative charges don't bind their last electrons, which only the basis holds in. CCSD(T) is a composite estimate of its basis limit in a vacuum, with ωB97M-V's solvation energy added: Hartree–Fock in quadruple zeta, MP2's correlation extrapolated from triple and quadruple zeta (both by PySCF), and Psi4's DLPNO-CCSD(T) less its local MP2 in triple zeta, with its normal cut-offs, but for a tight one on pairs and looser ones on triples. The bases are jun-cc-pV(n+d)Z for H, B to F and Al to Cl, cc-pwCVnZ for the d block, and aug-cc-pwCVnZ less its highest diffuse shell for the heavier p block, with core potentials from Cu on. The d block's outer cores and the heavier p block's d shells are correlated, and other cores are frozen. On 14 small reactions of ours, the local approximation was 0.014 eV (0.6% of their mean size) from canonical CCSD(T) on average, and at most 0.04 eV (3%), and bound every complex a little too weakly.", "water": "With outer waters, a water molecule's chemical potential is the step from (H₂O)₁₂ to (H₂O)₁₃, by the means of about 16 searches of each. Without them, it's that of one molecule in the continuum, at 55.34 mol/L.", "properties": "Charges, spins and Wiberg's bond orders are of ωB97M-V's orbitals in SMD, in intrinsic atomic orbitals that are built on the free atoms' Hartree–Fock orbitals. The frontier levels are that calculation's too, where the lowest empty one is often a diffuse state, and the dipole is about the centre of mass.", "tests": "Of 464 species that were searched again with twice the starts, 13 came out over 14 kJ/mol lower with outer waters, which is 2.5 powers of ten in a constant, and 13 as much higher. The largest fall was 25 kJ/mol. Of 925 searches of outer waters on ions that had several, 1 ended over 25 kJ/mol above their middle one, or the lower of two. Such a stray is left out, but wouldn't be noticed in a complex with a ligand, which nearly always has only one. In 189 reactions with no outer waters, ωB97M-V/def2-QZVPPD was 2.9 kJ/mol from the main method on average (4.2% of their free energies' mean size). In 189 reactions with no outer waters, ωB97M-V by Psi4 was 0.9 kJ/mol from the main method on average (1.3% of their free energies' mean size).", "runs": "The runs below include those on rival forms, whose warnings needn't apply to the forms that are used."}, "results": [{"model": "with 12 outer waters", "equation": "[Au(C₂H₃N₃)(OH)] + C₂H₂N₃⁻ ⇌ [Au(C₂H₂N₃)₂]⁻ + H₂O", "known_error": "Against 553 binding constants that were measured, or follow from measured constants, ωB97M-V's values with 12 outer waters were 2.5 powers of ten off on average (50% of their mean size), with a mean error of +1.8. The other methods' average misses were: PBE0-D3(BJ) 3.3, r²SCAN-D4 2.9, CCSD(T) 2.5 (on 131). Between like-charged cases that differ only in the ion or the ligand, the 2741 changes were off by 67% of their measured mean size, and 92% of the 1754 of a power of ten or more had the right sign. Within one oxidation state, the 2708 changes were off by 67% of their measured mean size, and 92% of the 1736 of a power of ten or more had the right sign. The check of ωB97M-V, whose marks were 2 powers of ten, 50% and 85%, was missed. For the 270 with a ligand that we class, like this one, as binding by one donor, the mean error was +0.3, with a standard deviation of 1.9. For the 16 with this case's charges, the mean error was −0.1, with a standard deviation of 2.0. Too few have this ion or this ligand to give an error for those.", "scatter": "Independent searches of one solute's outer waters scatter by about 6 kJ/mol, which here is a standard deviation of about 1.5 in the value.", "log₁₀ K of binding": {"ωB97M-V": 12.8, "PBE0-D3(BJ)": 13.0, "r²SCAN-D4": 12.2, "CCSD(T)": 13.5}, "agreement": "The 4 methods agree in sign, and span 1.3, or 10% of ωB97M-V's value. They share the structures and the model of the water, whose errors aren't in that spread."}, {"model": "with no outer waters", "equation": "[Au(C₂H₃N₃)(OH)] + C₂H₂N₃⁻ ⇌ [Au(C₂H₂N₃)₂]⁻ + H₂O", "known_error": "Against 553 binding constants that were measured, or follow from measured constants, ωB97M-V's values with no outer waters were 9.3 powers of ten off on average (185% of their mean size), with a mean error of +9.3. The other methods' average misses were: PBE0-D3(BJ) 10.0, r²SCAN-D4 10.1, LC-ωPBE-D3(BJ) 10.4, CCSD(T) 9.1 (on 188). Between like-charged cases that differ only in the ion or the ligand, the 2741 changes were off by 121% of their measured mean size, and 93% of the 1754 of a power of ten or more had the right sign. Within one oxidation state, the 2708 changes were off by 120% of their measured mean size, and 93% of the 1736 of a power of ten or more had the right sign. The check of ωB97M-V, whose marks were 2 powers of ten, 50% and 85%, was missed. For the 270 with a ligand that we class, like this one, as binding by one donor, the mean error was +6.9, with a standard deviation of 5.1. For the 16 with this case's charges, the mean error was +8.7, with a standard deviation of 4.2. Too few have this ion or this ligand to give an error for those.", "log₁₀ K of binding": {"ωB97M-V": 14.7, "PBE0-D3(BJ)": 15.2, "r²SCAN-D4": 14.6, "LC-ωPBE-D3(BJ)": 14.9, "CCSD(T)": 15.4}, "agreement": "The 5 methods agree in sign, and span 0.8, or 5% of ωB97M-V's value. They share the structures and the model of the water, whose errors aren't in that spread.", "in_another_continuum": {"ωB97M-V in C-PCM": 15.6}}], "free_energy's_parts_kJ_per_mol": {"ωB97M-V energy in a vacuum": -248.4, "ωB97M-V SMD solvation": 145.7, "B3LYP-D4 nuclear motion, with spin and symmetry": 18.9, "total with no outer waters": -83.8, "ωB97M-V change to the model with outer waters": 10.8, "total with 12 outer waters": -73.0}, "species": [{"species": "[Au(C₂H₃N₃)(OH)]", "spin": "singlet", "coordination_number": 2, "shape": "linear", "opposite_each_other": ["OH and ring N (like atom 1) of C₂H₃N₃"], "bonds_to_the_centre": [{"donor": "ring N (like atom 1) of C₂H₃N₃", "B3LYP-D4_lengths_Å": [2.027], "ωB97M-V_bond_orders": [0.39]}, {"donor": "OH", "B3LYP-D4_lengths_Å": [2.008], "ωB97M-V_bond_orders": [0.43]}], "ωB97M-V_charges_e": {"Au": 0.47, "C₂H₃N₃": 0.23, "OH": -0.7}, "the_ligands'_movable_protons_are_on": {"ring N (like atom 3)": 1}, "most_positive_proton": {"on": "N", "ωB97M-V_charge_e": 0.392, "B3LYP-D4_bond_length_Å": 1.021}, "ωB97M-V_levels_eV": {"highest filled": -9.507, "lowest empty": 1.092}, "ωB97M-V_dipole_D": 16.19, "ωB97M-V_SMD_solvation_energy_kJ_per_mol": -118.9, "CCSD_T1_diagnostic": 0.0146, "B3LYP-D4_zero_point_energy_kJ_per_mol": 194.7, "symmetry_number": 1, "searched": {"relaxations by the learned potential": 352, "constitutions ranked by DFT": 18, "forms that DFT began to relax": 11}, "other_forms": [{"form": "[Au(C₂H₃N₃)(OH)]", "spin": "singlet", "shape": "linear", "donors": {"ring N (like atom 3) of C₂H₃N₃": 1, "OH": 1}, "the_ligands'_movable_protons_are_on": {"ring N (like atom 1)": 1}, "free_energy_above_it_with_no_outer_waters_kJ_per_mol": {"ωB97M-V": -3.1, "PBE0-D3(BJ)": -3.5, "r²SCAN-D4": -2.0, "LC-ωPBE-D3(BJ)": -3.9}}, {"form": "[Au(C₂H₂N₃)(H₂O)]", "spin": "singlet", "shape": "linear", "donors": {"ring N (like atom 1) of C₂H₂N₃": 1, "H₂O": 1}, "free_energy_above_it_with_no_outer_waters_kJ_per_mol": {"ωB97M-V": 3.9, "PBE0-D3(BJ)": 9.1, "r²SCAN-D4": 12.2, "LC-ωPBE-D3(BJ)": 10.7}}], "forms_compared_with_outer_waters": {"about": "Each is from its own search, and as DFT left it. Their free energies are by ωB97M-V and the learned potential's vibrations, and are unsure by about 10 kJ/mol. ", "forms": [{"form": "[Au(C₂H₃N₃)(OH)]", "spin": "singlet", "shape": "linear", "donors": {"ring N (like atom 1) of C₂H₃N₃": 1, "OH": 1}, "the_ligands'_movable_protons_are_on": {"ring N (like atom 3)": 1}, "free_energy_kJ_per_mol": 0}, {"form": "[Au(C₂H₃N₃)(OH)]", "spin": "singlet", "shape": "linear", "donors": {"ring N (like atom 3) of C₂H₃N₃": 1, "OH": 1}, "the_ligands'_movable_protons_are_on": {"ring N (like atom 1)": 1}, "free_energy_kJ_per_mol": 6}]}, "its_clusters_with_outer_waters": [{"hydrogen_bonds_given_to_the_outer_waters": 2, "hydrogen_bonds_taken_from_them": 3, "ωB97M-V_charge_on_them_e": -0.15, "B3LYP-D4_bonds_to_the_centre_Å": {"ring N (like atom 1) of C₂H₃N₃": [2.022], "OH": [2.02]}, "ωB97M-V_chemical_potential_less_that_with_no_outer_waters_kJ_per_mol": 4.1}]}, {"species": "C₂H₂N₃⁻", "spin": "singlet", "ωB97M-V_most_negative_donor's_charge_e": -0.59, "ωB97M-V_levels_eV": {"highest filled": -8.718, "lowest empty": 1.542}, "ωB97M-V_dipole_D": 2.23, "ωB97M-V_SMD_solvation_energy_kJ_per_mol": -270.0, "CCSD_T1_diagnostic": 0.0133, "B3LYP-D4_zero_point_energy_kJ_per_mol": 122.0, "symmetry_number": 2, "searched": {"relaxations by the learned potential": 132, "constitutions ranked by DFT": 1, "forms that DFT began to relax": 1}, "its_clusters_with_outer_waters": [{"hydrogen_bonds_given_to_the_outer_waters": 0, "hydrogen_bonds_taken_from_them": 5, "ωB97M-V_charge_on_them_e": -0.41, "ωB97M-V_chemical_potential_less_that_with_no_outer_waters_kJ_per_mol": -3.3}, {"hydrogen_bonds_given_to_the_outer_waters": 0, "hydrogen_bonds_taken_from_them": 5, "ωB97M-V_charge_on_them_e": -0.39, "ωB97M-V_chemical_potential_less_that_with_no_outer_waters_kJ_per_mol": -5.6}, {"hydrogen_bonds_given_to_the_outer_waters": 0, "hydrogen_bonds_taken_from_them": 5, "ωB97M-V_charge_on_them_e": -0.4, "ωB97M-V_chemical_potential_less_that_with_no_outer_waters_kJ_per_mol": -9.1}]}, {"species": "[Au(C₂H₂N₃)₂]⁻", "spin": "singlet", "coordination_number": 2, "shape": "linear", "bonds_to_the_centre": [{"donor": "ring N (like atom 1) of C₂H₂N₃", "B3LYP-D4_lengths_Å": [2.022, 2.022], "ωB97M-V_bond_orders": [0.41, 0.41]}], "ωB97M-V_charges_e": {"Au": 0.46, "C₂H₂N₃, on average": -0.73}, "ωB97M-V_levels_eV": {"highest filled": -9.151, "lowest empty": 1.335}, "ωB97M-V_dipole_D": 1.69, "ωB97M-V_SMD_solvation_energy_kJ_per_mol": -212.4, "CCSD_T1_diagnostic": 0.0136, "B3LYP-D4_zero_point_energy_kJ_per_mol": 257.4, "symmetry_number": 2, "searched": {"relaxations by the learned potential": 264, "constitutions ranked by DFT": 14, "forms that DFT began to relax": 9}, "other_forms": [{"form": "[Au(C₂H₂N₃)₂]⁻", "spin": "singlet", "shape": "linear", "donors": {"ring N (like atom 1) of C₂H₂N₃": 1, "ring N (like atom 3) of C₂H₂N₃": 1}, "free_energy_above_it_with_no_outer_waters_kJ_per_mol": {"ωB97M-V": 3.4, "PBE0-D3(BJ)": 4.0, "r²SCAN-D4": 5.2, "LC-ωPBE-D3(BJ)": 3.4}}], "B3LYP-D4_harmonic_wavenumbers_cm⁻¹": "19 43 45 150 165 244 255 266 293 664 665 693 697 883 883 893 894 983 983 1023 1024 1118 1121 1194 1196 1218 1219 1311 1311 1346 1346 1426 1427 1529 1530 3237 3237 3251 3252", "B3LYP-D4_atoms_Å": "Au 0.000 0.000 0.000; C -2.431 2.809 -1.704; N -2.118 3.567 -0.622; C -1.297 2.763 0.063; N -1.120 1.587 -0.563; N -1.855 1.613 -1.713; H -3.096 3.140 -2.503; H -0.818 3.004 1.012; C 2.817 -2.803 0.957; N 1.757 -3.590 1.270; C 0.718 -2.791 1.006; N 1.119 -1.589 0.558; N 2.483 -1.592 0.524; H 3.856 -3.122 1.047; H -0.333 -3.053 1.130", "forms_compared_with_outer_waters": {"about": "Each is from its own search, and as DFT left it. Their free energies are by ωB97M-V and the learned potential's vibrations, and are unsure by about 10 kJ/mol. ", "forms": [{"form": "[Au(C₂H₂N₃)₂]⁻", "spin": "singlet", "shape": "linear", "donors": {"ring N (like atom 1) of C₂H₂N₃": 2}, "free_energy_kJ_per_mol": 0}, {"form": "[Au(C₂H₂N₃)₂]⁻", "spin": "singlet", "shape": "linear", "donors": {"ring N (like atom 1) of C₂H₂N₃": 1, "ring N (like atom 3) of C₂H₂N₃": 1}, "free_energy_kJ_per_mol": 10}]}, "its_clusters_with_outer_waters": [{"hydrogen_bonds_given_to_the_outer_waters": 0, "hydrogen_bonds_taken_from_them": 6, "ωB97M-V_charge_on_them_e": -0.45, "B3LYP-D4_bonds_to_the_centre_Å": {"ring N (like atom 1) of C₂H₂N₃": [2.024, 2.026]}, "ωB97M-V_chemical_potential_less_that_with_no_outer_waters_kJ_per_mol": 0.0}], "the_first_cluster's_B3LYP-D4_atoms_Å": "Au 0.000 0.000 0.000; C -1.973 3.402 -1.141; N -1.709 3.831 0.113; C -1.014 2.815 0.646; N -0.857 1.821 -0.233; N -1.475 2.196 -1.393; H -2.527 3.978 -1.882; H -0.618 2.780 1.660; C 2.245 -3.425 0.171; N 1.098 -4.003 0.590; C 0.230 -2.981 0.608; N 0.812 -1.841 0.223; N 2.117 -2.123 -0.061; H 3.188 -3.956 0.036; H -0.819 -3.047 0.893; O 1.176 1.679 3.138; H 1.735 1.145 3.721; H 1.733 1.839 2.341; O 0.560 -0.267 -4.179; H 1.265 -0.536 -3.544; H -0.295 -0.349 -3.699; O -4.187 7.029 -0.968; H -3.585 6.765 -0.229; H -3.591 7.265 -1.695; O 2.751 -0.728 -2.526; H 2.843 0.215 -2.251; H 2.591 -1.217 -1.690; O -2.584 6.211 1.123; H -1.810 6.784 1.235; H -2.218 5.339 0.787; O 0.616 2.413 -3.443; H -0.139 2.390 -2.821; H 0.624 1.501 -3.824; O 0.662 -6.661 1.220; H 0.837 -6.745 2.168; H 0.821 -5.698 1.015; O 2.777 2.116 0.886; H 3.289 1.262 0.866; H 3.426 2.793 1.131; O 2.845 1.981 -1.914; H 2.679 2.118 -0.955; H 2.017 2.230 -2.396; O -1.947 -0.111 -2.954; H -2.077 -0.783 -2.268; H -1.830 0.735 -2.451; O 4.068 -0.259 0.732; H 3.398 -0.913 0.407; H 4.717 -0.197 0.014; O 5.142 3.259 -2.697; H 4.294 2.835 -2.419; H 4.962 4.210 -2.664"}], "run_times": ["a search by a learned potential (OrbMol-v2, with a cheap continuum), with single points by B3LYP-D4 in C-PCM water in PySCF, 3 runs (3 to 14 atoms): 18 to 141 s each on 8 vCPUs (AMD EPYC).", "relaxation of the likeliest forms by B3LYP-D4 in C-PCM water, in PySCF, 3 runs (3 to 11 atoms): 17 to 229 s each on 4 vCPUs (AMD EPYC).", "a search by a learned potential (OrbMol-v2, with a cheap continuum), with single points and forces by B3LYP-D4 in C-PCM water in PySCF (17 atoms): 216 s on 8 vCPUs (AMD EPYC).", "relaxation of the likeliest forms by B3LYP-D4 in C-PCM water, in PySCF, 2 runs (14 to 18 atoms): 150 to 434 s each on 8 vCPUs (Intel Xeon).", "vibrations by B3LYP-D4 in C-PCM water, in PySCF, 5 runs (3 to 11 atoms): 5 to 455 s each on 4 vCPUs (AMD EPYC).", "def2-TZVPD single points in PySCF, in four functionals in SMD water, and in ωB97M-V also in C-PCM and a vacuum, 9 runs (3 to 15 atoms): 11 to 359 s each on 4 vCPUs (AMD EPYC, Intel Xeon).", "a search for forms with more bound waters by a learned potential (OrbMol-v2, with a cheap continuum), with single points by B3LYP-D4 in C-PCM water in PySCF, 2 runs (14 to 18 atoms): 32 to 144 s each on 8 vCPUs (AMD EPYC, Intel Xeon).", "a search of outer waters by a learned potential (OrbMol-v2, with a cheap continuum), 7 runs (43 to 51 atoms): 448 to 1,168 s each on 32 vCPUs (AMD EPYC, Intel Xeon).", "relaxation with outer waters by B3LYP-D4 in C-PCM water, in PySCF, 7 runs (43 to 51 atoms): 467 to 1,142 s each on 16 vCPUs (AMD EPYC, Intel Xeon).", "def2-TZVPD single points in PySCF, in three functionals in SMD water, 5 runs (43 to 47 atoms): 516 to 901 s each on 16 vCPUs (AMD EPYC).", "vibrations with outer waters by B3LYP-D4 in C-PCM water, in PySCF, 7 runs (43 to 51 atoms): 1,155 to 2,129 s each on 32 vCPUs (AMD EPYC).", "a search by a learned potential (OrbMol-v2, with a cheap continuum), with single points and forces by B3LYP-D4 in C-PCM water in PySCF (18 atoms): 348 s on 16 vCPUs (Intel Xeon).", "vibrations by B3LYP-D4 in C-PCM water, in PySCF, 2 runs (15 atoms): 207 to 251 s each on 16 vCPUs (Intel Xeon).", "def2-TZVPD single points in PySCF, in three functionals in SMD water, 2 runs (51 atoms): 597 to 709 s each on 32 vCPUs (AMD EPYC, Intel Xeon)."]}